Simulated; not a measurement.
{"formula": "Ba6Te2Se3S", "space_group": "C2/m", "property": "effective masses", "method": {"name": "r²SCAN+rVV10 without spin–orbit coupling or phonons, as the bare bands' conductivity masses, averaged over each edge's carriers at 300 K", "program": "The DFT code and BoltzTraP2 26.3.1", "known_error": "In our tests against HSE06 with spin–orbit coupling, r²SCAN's mean masses were 8% off for the electrons of 12 semiconductors and 13% off for the holes of nine, which were mostly too light."}, "notes": ["A carrier's mass is the harmonic mean over directions.", "The distance to the next band is the least at one k-point, among the states within 0.1 eV of the edge.", "Spin–orbit coupling on its heavy atoms can change the masses markedly.", "Coordinates of k are in the reciprocal axes of the conventional cell.", "The remaining notes are on the crystal's structure and ground state.", "The gap in r²SCAN+rVV10 is typically 20 to 30% too narrow, by our tests.", "With spin–orbit coupling a gap in r²SCAN+rVV10 is usually too narrow, so it needn't be nearer the real one than the gap without."], "structure": {"cell": {"a": 20.69, "b": 4.741, "c": 9.51, "beta": 103.29}, "sites": [["Ba", "4i", 0.1621, 0, 0.0928], ["Ba", "4i", 0.1635, 0, 0.5714], ["Ba", "4i", 0.4968, 0, 0.7406], ["Te", "4i", 0.3336, 0, 0.1673], ["Se", "2a", 0, 0, 0], ["Se", "4i", 0.3327, 0, 0.6639], ["S", "2c", 0, 0, 0.5]], "relaxed_in": "r²SCAN+rVV10", "starting_structure": "a calculated one from the Alexandria database"}, "values": {"electron_mass_mₑ": 0.41, "electron_masses_by_direction_mₑ": {"along b": 0.4, "along c": 0.41, "normal to the bc plane": 0.43}, "electron_density_of_states_mass_mₑ": 0.95, "effective_density_of_conduction_states_at_300_K_per_cm3": 2.3e+19, "conduction_bottom_at": "zone-boundary point k = (1, 0, 0)", "distance_to_the_next_conduction_band_eV": 0.46, "hole_mass_mₑ": 0.73, "hole_masses_by_direction_mₑ": {"along b": 0.42, "along c": 0.74, "normal to the bc plane": 2.8}, "hole_density_of_states_mass_mₑ": 0.89, "effective_density_of_valence_states_at_300_K_per_cm3": 2.1e+19, "valence_top_at": "Γ", "distance_to_the_next_valence_band_eV": 0.02}, "ground_state": {"method": "r²SCAN+rVV10", "program": "dft", "energy_above_hull_meV_per_atom": 27, "magnetic_order": "none"}, "run_times": {"this_property": ["r²SCAN+rVV10 single point with band energies, 6 runs (12 atoms, 24 k-points): from 9 s (bands at 40 k-points) to 33 s (bands at 320 k-points) on 16 vCPUs (AMD EPYC), summing to 2.5 min.", "BoltzTraP2, band interpolation and Boltzmann transport (12 atoms, 7 bands, 799 irreducible k-points): 24 s on 4 vCPUs (Intel Xeon).", "Together these used 42 vCPU-minutes."]}}